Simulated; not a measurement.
{"formula": "Pt2Si", "space_group": "I4/mmm", "property": "relaxed structure and ground state", "method": {"name": "r²SCAN+D3", "program": "dft", "in_general": "The crystal is relaxed with density functional theory in a plane-wave PAW code, using r²SCAN+D3, with spin. That is r²SCAN, a meta-GGA functional, with the D3(BJ) correction for dispersion forces. DFT starts from a learned potential's guess (PET-MAD or PET-OMat) where that lies near the starting structure, and from the starting structure too where the guess goes far. A few collinear magnetic orders are tried wherever a moment survives, and the relaxation keeps the starting symmetry unless such an order lowers it. All this is at 0 K, for perfectly ordered crystals, without zero-point energy, spin–orbit coupling or a Hubbard U. D3 adds an attraction between pairs of atoms, whose strength goes by their elements and their numbers of neighbours. It is used with Becke–Johnson damping and without its three-body term. D4 has one, but its pair terms differ too, since they depend on charges and have other fitted numbers. In the binding between layers, chains or molecules, that difference outweighed the triples in about half of 38 crystals that we compared. For some elements the pairs' strength can change abruptly with the number of neighbours, which put steps of up to 75 meV per atom in the energies of their measured crystals as we scaled the cells. Such steps turned up with Cr, Mn, Fe, Co, Ni, Ge, Mo, Tc, Ru, Pd, In, Sn, W, Re, Tl and Pb, though seldom with some of them."}, "values": {"volume_Å3_per_atom": 15.23, "density_g_per_cm3": 15.2, "formation_energy_eV_per_atom": -0.776, "band_gap_eV": 0.0, "magnetic_order": "none"}, "structure": {"cell": {"a": 3.931, "c": 5.914}, "sites": [["Pt", "4d", 0, 0.5, 0.25], ["Si", "2a", 0, 0, 0]], "relaxed_in": "r²SCAN+D3", "starting_structure": "a measured one from the Crystallography Open Database", "before_relaxation": {"space_group": "I4/mmm", "cell": {"a": 3.948, "c": 5.963}, "sites": [["Pt", "4d", 0, 0.5, 0.25], ["Si", "2a", 0, 0, 0]]}}, "measured": ["Measured at an unlisted temperature: a = 3.948 Å and c = 5.963 Å (Zeitschrift für Metallkunde 69, 524, 1978; COD 1539010). The relaxed volume is 1.7% smaller."], "notes_on_the_results": {"notes": ["Relaxed Pt₂Si: space group I4/mmm, 3 atoms in the primitive cell, 15.23 Å³ per atom, 15.20 g/cm³", "Neighbours: Pt has 4 Si at 2.46 Å and 6 Pt (4 at 2.78 and 2 at 2.96 Å). Si has 8 Pt at 2.46 Å [cube]. The shortest Si–Si distance is 3.93 Å.", "Formation energy: −0.776 eV per atom, from fcc Pt (space group Fm-3m) and Si (space group Fd-3m).", "Magnetism: no moments. No lower state came from starting with parallel spins.", "Band gap (r²SCAN+D3): none, so it is a metal. The density of states at the Fermi level, averaged over about 0.1 eV, is 0.23 per eV per atom."]}, "run_times": {"this_calculation": ["r²SCAN+D3 single point, 4 runs (3 atoms): from 3 s (200 k-points, spin-polarised) to 4 s (9×9×9 k-mesh, spin-polarised, light settings) on 4 vCPUs (AMD EPYC), summing to 13 s.", "r²SCAN+D3 relaxation (3 atoms, 800 k-points, 7 steps): 5 s on 4 vCPUs (AMD EPYC).", "r²SCAN+D3 relaxation (3 atoms, 17×17×17 k-mesh, 6 steps): 8 s on 16 vCPUs (Intel Xeon).", "r²SCAN+D3 single point with band energies (3 atoms, 10×10×10 k-mesh, bands at 424 k-points): 4 s on 4 vCPUs (AMD EPYC).", "s-dftd3, D3 dispersion energies at several volumes (3 atoms): 1 s on 4 vCPUs (Intel Xeon).", "Together these used 3.7 vCPU-minutes."]}}